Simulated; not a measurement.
{"formula": "C15H14N2O4", "space_group": "C2/c", "property": "Bader charges", "method": {"name": "r²SCAN+rVV10, with Bader's analysis of the density", "program": "our DFT code", "known_error": "In our tests on over 100 crystals, our DFT code's and VASP's mean charges of an element differed by 0.01 e in the median, and by about 0.3 e at most, in perchlorates, where our DFT code's match a calculation with all the electrons."}, "notes": ["Sites are numbered by element in the order of the structure's list, and are given only where an element's atoms differ by 0.05 e or more.", "A Bader charge is not an oxidation state: in a salt it's usually smaller, and in an alloy it also counts how the atoms share the space.", "Our own script averages the atoms' charges, and gives any maximum of the density on a bond between two like atoms of a non-metal or metalloid to those atoms.", "The remaining notes are on the crystal's structure and ground state.", "In a crystal of molecules, the gap in r²SCAN+rVV10 was typically 35 to 45% narrower than by G₀W₀ in our tests."], "structure": {"cell": {"a": 22.305, "b": 4.879, "c": 11.774, "beta": 97.55}, "sites": [["C", "4e", 0, 0.0798, 0.25], ["C", "8f", 0.0141, 0.0858, 0.8583], ["C", "8f", 0.0846, 0.4131, 0.9395], ["C", "8f", 0.1319, 0.3856, 0.4178], ["C", "8f", 0.1511, 0.1938, 0.5022], ["C", "8f", 0.1575, 0.3796, 0.316], ["C", "8f", 0.1943, 0.0027, 0.481], ["C", "8f", 0.2014, 0.1839, 0.3041], ["H", "8f", 0.0242, 0.2106, 0.6238], ["H", "8f", 0.0273, 0.0472, 0.4315], ["H", "8f", 0.038, 0.2131, 0.2377], ["H", "8f", 0.1319, 0.1917, 0.5821], ["H", "8f", 0.1437, 0.5235, 0.2477], ["H", "8f", 0.2098, 0.1533, 0.044], ["H", "8f", 0.2236, 0.1803, 0.2273], ["O", "8f", 0.0636, 0.2713, 0.8456], ["O", "8f", 0.0669, 0.384, 0.032], ["N", "8f", 0.2195, -0.0029, 0.3842]], "relaxed_in": "r²SCAN+rVV10", "starting_structure": "a measured one from the Crystallography Open Database"}, "values": {"mean_charges_e": {"C": 0.42, "H": 0.08, "O": -1.19, "N": -1.29}, "charges_of_unlike_sites_e": {"C1": 0.03, "C2": 0.42, "C3": 1.65, "C4": -0.03, "C5": -0.02, "C6": -0.02, "C7": 0.55, "C8": 0.55, "O1": -1.15, "O2": -1.22}, "mean_basin_volumes_Å3": {"C": 9.0, "H": 6.1, "O": 15.9, "N": 15.5}}, "ground_state": {"method": "r²SCAN+rVV10", "program": "our DFT code", "energy_above_hull_meV_per_atom": 228, "magnetic_order": "none"}, "notes_on_the_results": {"notes": ["The remaining notes are on the crystal's structure and ground state.", "Its volume ends 6% smaller than in the measured structure from which it began. The calculation leaves out thermal and zero-point expansion."]}, "run_times": {"this_property": ["Our DFT code, r²SCAN+rVV10 single point with Bader charges (70 atoms, 80 k-points): 55 s on 16 vCPUs (Intel Xeon)."]}}